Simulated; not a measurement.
{"formula": "Ca2FeRhO6", "space_group": "P-1", "property": "band gap", "method": {"name": "HSE06, without phonons or spin–orbit coupling", "program": "dft", "known_error": "In our tests on 44 magnetic insulators of 3d metals, HSE06 missed the measured gap, mostly an edge of absorption, by 0.7 eV on average, and was usually too wide."}, "notes": ["The least direct gap is taken within one spin.", "HSE06's band edges were sought on its k-mesh, at points where the ground state's bands lie at or near their edges, and where its own levels pointed to a narrower gap. So a place that symmetry doesn't fix is usually taken from those bands, and is only rough.", "An atomic sphere holds only a third to three quarters of a 4d or 5d ion's spin.", "Coordinates of k are in the reciprocal axes of the conventional cell.", "The remaining notes are on the crystal's structure and ground state.", "The crystal's structure is within 0.1 Å of space group C2/m.", "r²SCAN+U can choose the wrong magnetic order, or give one to a crystal that really has none."], "caution": "Some of these results are doubtful; see the notes after them.", "structure": {"cell": {"a": 5.399, "b": 5.42, "c": 9.364, "alpha": 73.5, "beta": 73.66, "gamma": 60.81}, "sites": [["Ca", "2i", 0.1367, 0.1129, 0.6223], ["Ca", "2i", 0.3582, 0.3921, 0.8727], ["Fe", "1a", 0, 0, 0], ["Fe", "1h", 0.5, 0.5, 0.5], ["Rh", "2i", 0.2526, 0.2489, 0.2485], ["O", "2i", 0.1076, 0.5921, 0.0958], ["O", "2i", 0.143, 0.6511, 0.6496], ["O", "2i", 0.2262, 0.0293, 0.1249], ["O", "2i", 0.2864, 0.4618, 0.3723], ["O", "2i", 0.3431, 0.8536, 0.8446], ["O", "2i", 0.3968, 0.9018, 0.3992]], "relaxed_in": "r²SCAN+U (U = 2.5 eV on Fe)", "starting_structure": "a calculated one from the Alexandria database"}, "values": {"band_gap_eV": 0.77, "gap_type": "indirect", "valence_top_at": "near k = (0.24, −0.2, 0.04)", "conduction_bottom_at": "zone-boundary point k = (0, 0, 0.5)", "least_direct_gap_eV": 0.84, "least_direct_gap_at": "zone-boundary point k = (0, 0.5, 0)", "sizes_of_the_largest_moments_within_atomic_spheres_μB": {"Fe": 3.95, "Rh": 0.99, "O": 0.21}}, "ground_state": {"method": "r²SCAN+U", "program": "dft", "energy_above_hull_meV_per_atom": 26, "band_gap_eV": 0.0, "magnetic_order": "ferrimagnetic"}, "notes_on_the_results": {"notes": ["Both edges belong to the minority spin.", "HSE06 can hold up moments and open a false gap in a compound of a 4d or 5d metal that is really a metal, as many ruthenates and molybdates are.", "The structure was relaxed as a metal's, since r²SCAN+U leaves it no gap.", "The remaining notes are on the crystal's structure and ground state.", "The crystal's relaxation began in space group R-3 with 10 atoms in the primitive cell, and didn't keep that symmetry.", "Another structure of this formula, one from Alexandria in space group P2_1/c, lies 19 meV per atom below the crystal.", "The crystal comes out as a metal with its U, which suits insulators: a U favours moments, and an order of charges or orbitals that would open a gap can be missed.", "The ground state leaves out spin–orbit coupling, which is strong on Rh, and can change or remove the moments, and with them the order and any gap."]}, "run_times": {"this_property": ["HSE06 single point with band energies, 4 runs (20 atoms, 75 k-points, spin-polarised): from 2.6 min (bands at 1 k-point) to 4.3 min (bands at 17 k-points) on 16 vCPUs (AMD EPYC), summing to 13 min.", "PBEsol+U single point, 6 runs (20 atoms, 12 k-points, spin-polarised): 9 to 15 s each on 4 vCPUs (AMD EPYC), summing to 71 s.", "PBEsol+U search for the lowest filling of the orbitals (20 atoms, 12 k-points, spin-polarised, light settings): 50 s on 4 vCPUs (AMD EPYC).", "Together these used 3.6 vCPU-hours."]}}